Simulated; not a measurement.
{"formula": "C8H4N2O2", "space_group": "P2_1/c", "property": "band gap", "method": {"name": "HSE06, without phonons or spin–orbit coupling, but for the values that name the coupling", "program": "dft", "known_error": ""}, "notes": ["Coordinates of k are in the reciprocal axes of the conventional cell."], "structure": {"cell": {"a": 7.313, "b": 3.603, "c": 11.964, "beta": 98.4}, "sites": [["C", "4e", 0.0476, 0.1369, 0.392], ["C", "4e", 0.1252, 0.0104, 0.5973], ["C", "4e", 0.1661, 0.1397, 0.4927], ["C", "4e", 0.4001, 0.2171, 0.6231], ["H", "4e", 0.0867, 0.2387, 0.3138], ["H", "4e", 0.4615, 0.6928, 0.3438], ["O", "4e", 0.3435, 0.227, 0.0108], ["N", "4e", 0.2803, 0.0654, 0.678]], "relaxed_in": "r²SCAN+rVV10", "starting_structure": "a measured one from the Crystallography Open Database"}, "values": {"band_gap_eV": 3.96, "gap_type": "indirect", "valence_top_at": "Γ", "conduction_bottom_at": "zone-boundary point k = (0.5, 0.5, 0)", "least_direct_gap_eV": 4.0, "least_direct_gap_at": "Γ", "band_gap_with_spin_orbit_eV": 3.96}, "ground_state": {"method": "r²SCAN+rVV10", "program": "dft", "energy_above_hull_meV_per_atom": 303, "band_gap_eV": 3.24, "magnetic_order": "none"}, "notes_on_the_results": {"notes": ["Spin–orbit coupling doesn't change the gap in r²SCAN on this structure, and so is taken not to change HSE06's."]}, "run_times": {"this_property": ["HSE06 single point with band energies (32 atoms, 18 k-points, bands at 6 k-points): 17 s on 16 vCPUs (Intel Xeon).", "r²SCAN single point (32 atoms, 36 k-points): 12 s on 4 vCPUs (Intel Xeon).", "r²SCAN single point (32 atoms, 120 k-points): 7 s on 16 vCPUs (AMD EPYC).", "r²SCAN single point with band energies, 2 runs (32 atoms, 36 k-points): 6 s (bands at 26 k-points) and 9 s (bands at 86 k-points) on 16 vCPUs (AMD EPYC).", "r²SCAN+SOC single point with band energies (32 atoms, 36 k-points, with a search for the band edges over many further k-points): 10 s on 16 vCPUs (AMD EPYC).", "Together these used 14 vCPU-minutes.", "Of these, the runs added for a study of the band edges with spin–orbit coupling (methods run: r²SCAN, r²SCAN+SOC) used 9.3 vCPU-minutes.", "A calculation may also rest on runs that weren't added for it."]}}